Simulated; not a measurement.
{"formula": "Sr3PbTe4", "space_group": "P4/mmm", "property": "refractive index and optical absorption", "method": {"name": "r²SCAN+rVV10 by independent particles, moved to HSE06's gap, without excitons, local fields, phonons or spin–orbit coupling", "program": "dft", "known_error": "In our tests on 54 crystals with direct gaps over 1.2 eV, it missed the refractive index measured below the gap by 3% on average, while Abbe numbers were about a quarter too high, and absorption near the edge was often only half the measured."}, "notes": ["If p, d or f levels of Pb and Te form a band edge, spin–orbit coupling mixes them, which can shrink the spread between polarisations.", "The onsets share the error of HSE06's gap. In our tests on 56 compounds of Tl, Pb or Bi, HSE06 without spin–orbit coupling missed the measured gap by 0.5 eV on average, and was usually too wide.", "The remaining notes are on the crystal's structure and ground state.", "Without spin–orbit coupling, the gap in r²SCAN+rVV10 of a compound of Pb, Bi or Po can be far wider than the real one, as it is in PbTe and Bi₂Te₃.", "With spin–orbit coupling a gap in r²SCAN+rVV10 is usually too narrow, so it needn't be nearer the real one than the gap without."], "caution": "Some of these results are doubtful; see the notes after them.", "values": {"refractive_index_at_long_wavelengths": 2.85, "electronic_permittivity": 8.15, "refractive_index_at_589_nm": 3.96, "refractive_index_at_589_nm_by_polarisation": {"across c": 4.39, "along c": 2.95}, "birefringence_at_long_wavelengths": 0.293, "birefringence_at_589_nm": 1.443, "abbe_number": null, "onset_of_direct_absorption_at_1_per_μm_eV": 1.86, "onset_above_band_gap_eV": 0.02, "onset_of_direct_absorption_at_10_per_μm_eV": 2.18, "direct_absorption_at_589_nm_per_μm": 5.4, "efficiency_of_an_ideal_solar_cell_0.5_μm_thick_by_direct_absorption_percent": 25.2}, "structure": {"cell": {"a": 4.681, "c": 13.278}, "sites": [["Sr", "1a", 0, 0, 0], ["Sr", "2h", 0.5, 0.5, 0.2517], ["Pb", "1b", 0, 0, 0.5], ["Te", "1c", 0.5, 0.5, 0], ["Te", "1d", 0.5, 0.5, 0.5], ["Te", "2g", 0, 0, 0.2523]], "relaxed_in": "r²SCAN+rVV10", "starting_structure": "a calculated one, made by putting other elements into a structure from the Materials Project or the Crystallography Open Database and relaxing it with the learned potential PET-OMat"}, "ground_state": {"method": "r²SCAN+rVV10", "program": "dft", "energy_above_hull_meV_per_atom": 8, "magnetic_order": "none"}, "notes_on_the_results": {"notes": ["Every transition is moved up by 0.18 eV, which makes the least direct gap 1.83 eV, as in HSE06. That is also its band gap.", "The transition across r²SCAN+rVV10's least direct gap, at X, is allowed: its Kane energy 2|p|²/m is 2.35 eV, as a mean over polarisations (3.5 across c and 0.00 along c).", "Some polarisation reaches 1 per μm at 1.85 eV, and at 3.12 eV all of them do, a spread of 1.27 eV. By axis, it is first reached at 1.85 eV across c and 3.12 eV along c.", "Up to 9 eV, the mean ε₂, smoothed by 0.1 eV, has peaks of 14 at 2.4 eV, 14 at 3.9 eV and 7.4 at 6.0 eV.", "Light of 589 nm lies above the direct gap, so the index there is the real part of a complex one, which we haven't tested and which can change fast with the wavelength. The mean index doesn't rise from 656 nm to 486, where it is 3.58 and 2.63, so it has no Abbe number.", "Sunlight (AM1.5G) offers 18.7 mA/cm² above the band gap of 1.83 eV, of which a film 500 nm thick on a mirror, with no reflection at its front, absorbs 17.8. With only the radiative loss of a perfect absorber with that gap, a film's efficiency would be 25.2%.", "Spin–orbit coupling, which is left out, narrows the least direct gap by 0.68 eV, and may move the onsets by as much. The absorption at 589 nm could then be much stronger. A solar cell's efficiency could be far from this one."]}, "run_times": {"this_property": ["HSE06 single point with band energies (8 atoms, 36 k-points, bands at 5 k-points): 49 s on 16 vCPUs (AMD EPYC).", "r²SCAN+rVV10 single point with independent-particle optics (8 atoms, 72 k-points, 119 bands, k·p interpolation between the k-points): 1.9 min on 4 vCPUs (Intel Xeon).", "r²SCAN+rVV10 single point with independent-particle optics (8 atoms, 72 k-points, 1 k-point for the optics, 33 empty bands): 47 s on 4 vCPUs (Intel Xeon).", "Together these used 24 vCPU-minutes."]}}